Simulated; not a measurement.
{"formula": "Ca4P6O19", "space_group": "P-1", "property": "point defect", "of": {"defect": "Mg on Ca's site", "site": ["Ca", "2i", 0.0264, 0.1837, 0.1478]}, "method": {"name": "r²SCAN supercell at one k-point, searched from several starting structures in PBEsol, corrected for its size, and set against HSE06's band edges", "program": "VASP 6.6.1, with our DFT code for the band edges and the permittivity, and pydefect 0.10.1 for the correction"}, "notes": ["The remaining notes are on the crystal's structure and ground state.", "The gap in r²SCAN is typically 20 to 30% too narrow, by our tests."], "caution": "Some of these results are doubtful; see the notes after them.", "values": {"host_band_gap_eV": 7.43, "stable_charges": [0, -2], "transition_levels": [{"charges": "0/-2", "above_valence_band_eV": 4.7, "below_conduction_band_eV": 2.73}], "formation_energy_with_fermi_level_at_valence_band_top_eV": {"0": 0.49, "-2": 9.9}, "formation_energy_with_fermi_level_in_mid_gap_eV": 0.49, "growth_for_these_energies": {"favours_the_defect": "most", "chemical_potentials_from_elements_at_0_K_eV": {"Mg": -6.28, "Ca": -7.45}, "in_equilibrium_with": ["solid CaP₂O₆", "solid MgP₂O₆ from the Materials Project"]}}, "structure": {"cell": {"a": 6.872, "b": 9.173, "c": 12.82, "alpha": 109.59, "beta": 99.91, "gamma": 91.63}, "sites": [["Ca", "2i", 0.0264, 0.1837, 0.1478], ["Ca", "2i", 0.0986, 0.6484, 0.3338], ["Ca", "2i", 0.1878, 0.0094, 0.6348], ["Ca", "2i", 0.3537, 0.8716, 0.1223], ["P", "2i", 0.125, 0.1875, 0.88], ["P", "2i", 0.2049, 0.6307, 0.6212], ["P", "2i", 0.2728, 0.0526, 0.3754], ["P", "2i", 0.2857, 0.4621, 0.0923], ["P", "2i", 0.3733, 0.3314, 0.5833], ["P", "2i", 0.465, 0.759, 0.8496], ["O", "2i", 0.0023, 0.1172, 0.9436], ["O", "2i", 0.0061, 0.7753, 0.2126], ["O", "2i", 0.0496, 0.5941, 0.6795], ["O", "2i", 0.1113, 0.0958, 0.2973], ["O", "2i", 0.1286, 0.4324, 0.1523], ["O", "2i", 0.1601, 0.7245, 0.5462], ["O", "2i", 0.1792, 0.9681, 0.4417], ["O", "2i", 0.2197, 0.2677, 0.6307], ["O", "2i", 0.2404, 0.35, 0.9652], ["O", "2i", 0.2891, 0.0892, 0.8369], ["O", "2i", 0.2887, 0.477, 0.5504], ["O", "2i", 0.3066, 0.8138, 0.9163], ["O", "2i", 0.3355, 0.6204, 0.0943], ["O", "2i", 0.3502, 0.1336, 0.1202], ["O", "2i", 0.3892, 0.2156, 0.4635], ["O", "2i", 0.3902, 0.7255, 0.7181], ["O", "2i", 0.4241, 0.6185, 0.3492], ["O", "2i", 0.4378, 0.9725, 0.3201], ["O", "2i", 0.4901, 0.4047, 0.1422]], "relaxed_in": "r²SCAN", "starting_structure": "a calculated one from the Materials Project"}, "ground_state": {"method": "r²SCAN", "program": "our DFT code", "energy_above_hull_meV_per_atom": 1, "magnetic_order": "none"}, "notes_on_the_results": {"notes": ["Charges from +2 to −2 were calculated, in a supercell of 116 atoms whose images lie 11.3 Å apart. There, at one mean-value k-point, away from Γ, VASP relaxed 20 defect structures with PBEsol, and then, with r²SCAN, the best at each charge that the defect held. A relaxation stops, often at its first step in the second functional, once it is predicted to gain under 4 meV more in the first or 8 meV in the second, and that gain is counted. One that runs out of steps may have up to 50 meV left. The size correction (after Kumagai and Oba) uses a static permittivity of 6.1 to 10.7 by axis. Of three sites it is on the one that is lowest at a charge of 0, by 0.12 and 0.20 eV in PBEsol. Its other charges were started only there, and on another site its levels may differ. Of the four sites that Ca has, only three were calculated.", "Aligned by the mean electrostatic potential, HSE06's valence-band top lies 0.83 eV below r²SCAN's, and its conduction-band bottom 0.35 eV above r²SCAN's, whose gap is 6.26 eV with the supercell's settings. Unless it is said below, a deep level stays put while those edges move, so its depth changes by that edge's shift.", "The level (0/−2) takes more than one electron at once (negative U), and there the charge −1 lies 2.13 eV higher.", "At a charge of 0, it has 6 O at 2.11 to 2.24 Å, where Ca had 7 O at 2.30 to 2.60 Å (of which 1 O is now 3.28 Å away), and lies 0.4 Å off the site. At a charge of −2, it has 6 O at 2.05 to 2.22 Å, where Ca had 7 O at 2.30 to 2.60 Å (of which 1 O is now 3.24 Å away), and lies 0.4 Å off the site, and 2 P atoms have moved 0.8 to 0.9 Å off their sites. At a charge of +1 the defect has the localised hole. It is shared by two O, which close from 2.92 to 2.26 Å and hold 60% and 31% of its orbital.", "The following capture's numbers are only for information, and aren't settled, since the energy of one of its two charges isn't. At a charge of +1 the defect can capture an electron from the conduction-band bottom, which frees 6.09 eV. The atoms then move, by 6.3 amu^½ Å in mass-weighted distance, and give 2.13 eV to phonons, so the emission peaks at 3.96 eV. Of that relaxation, 0.42 eV is the correction for the cell's size, mostly for the ions' polarisation beyond it. The motion and its forces are only those within the cell. By the forces that set off that motion, the phonons' mean energy is 75 meV, and so the Huang–Rhys factor is 28. That makes the band 0.94 eV wide at half its height in the cold, and 0.99 eV at 300 K. The two states' parabolas cross 1.8 eV up, which is the classical barrier to capture without light. Any error in HSE06's gap passes into these energies.", "A hole traps itself beside it by 1.35 eV, and in the perfect crystal by 1.32 eV, so the defect hardly binds it, and the energy and levels at a charge of +1 aren't counted.", "These numbers aren't settled, and are only for information. With the Fermi level at the valence-band top, the formation energy came out at −0.86 eV at a charge of +1. A localised carrier's energy is from an orbital of the distorted cell without it, and moves with its band edge from r²SCAN to HSE06. Counted from the valence-band top, the runs put the level (+1/0) at 1.35 eV.", "With the Fermi level at the valence-band top, the formation energy is 7.32 eV at a charge of −1. By these runs that charge is never stable.", "O₂ is taken as no richer than at 1000 K and 1 bar, and all else is at 0 K. With the Fermi level less than 2.49 eV below the conduction-band bottom its energy is below zero, so it would form until it had pushed the Fermi level back.", "By this method, but for the move of the conduction-band bottom to HSE06's, the last electron at a charge of −2 is bound hardly more deeply, if at all, than one that traps itself in the perfect crystal, which gains 2.26 eV with its self-interaction avoided. So it may belong or pass to the host, and that charge may not be stable. An electron that might trap itself beside it wasn't sought. This Mg has its usual valence at a charge of 0, so at −2 the last electrons may be trapped on the host's atoms beside it. Only the nearest neighbours are listed, so longer bonds may be left out. HSE06 often makes so wide a gap too narrow, by a few tenths of an eV or, in the widest, by over 2 eV, so levels may lie further from one edge or both than is given, and one just inside the true gap may be missed. The edges' error also passes into the formation energies of charged states, and of those with a shallow or localised carrier."], "on_the_method": {"known_error": "This sort of defect wasn't checked systematically, but donors' levels deeper than 0.1 eV were 0.4 eV from measured ones on average, and anion vacancies' 0.6 eV; formation energies were 0.5 eV off for Schottky and Frenkel pairs, nearly all in halides, and a like calculation of neutral oxygen vacancies was 0.8 eV off."}}, "run_times": {"this_property": ["Our DFT code, r²SCAN single point (58 atoms, 18 k-points): 13 s on 16 vCPUs (AMD EPYC).", "Our DFT code, HSE06 single point with band energies (58 atoms, 12 k-points, bands at 1 k-point): 4.4 min on 32 vCPUs (AMD EPYC).", "Our DFT code, r²SCAN single point with band energies (58 atoms, 36 k-points, bands at 4 k-points): 26 s on 16 vCPUs (AMD EPYC).", "Our DFT code, r²SCAN DFPT Γ-point phonons, permittivity and Born charges with their ground state (58 atoms, 18 k-points, further k-points of its own for the field's response): 5.6 min on 16 vCPUs (AMD EPYC).", "pydefect, finite-size charge corrections, 26 runs: 2 to 4 s each on 4 vCPUs (AMD EPYC), summing to 68 s.", "Its runs, timed or not, include those on the perfect crystal, and any on an element, but not those behind its hull of competing phases."]}}